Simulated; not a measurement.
{"material": "amorphous Nb₂Si₂O₉ on InGaSb₂", "family": "amorphous insulators on silicon, germanium and other cubic channels", "design": {"channel": "InGaSb2", "host": "Si", "guest": "Nb", "share": 0.5, "nitrogen": 0}, "what": "one cell of amorphous Nb₂Si₂O₉", "formula": "Nb16O72Si16", "method": "Quenched from the melt with the learned potential PET-MAD, which also gave the vibrations, and relaxed with its cell in r²SCAN (our DFT code). The gap with vibrations is from one snapshot, so its difference from the gap at rest is noisy. A gap is at Γ. It passes over one filled level for every 20 anions, and up to as many empty ones that are spread over fewer than ten atoms. The number of empty levels that are passed over is 2 in r²SCAN, 2 in HSE06, and in dielectric-dependent PBE0 2 at rest and 1 in the snapshot. So those four gaps may not all end on the same level. With 1 empty level passed over in each, and the same filled ones, the gaps would be 3.93, 5.02, 6.50 and 6.05 eV. Our DFT code is version 0.2.0, and VASP is version 6.6.1, in our patched build r10. PET-MAD gives forces in two ways, as the gradient of its energy and by a quicker direct prediction, which needn't agree with it. This cell was quenched with the gradient, and the glasses in the method's own check against measurements with the direct forces. The optical permittivity is from r²SCAN in VASP.", "check_against_measurements": {"summary": "This method failed its check, against internal photoemission from one group on 12 channels and photoemission from seven groups on silicon. Between channels, a change in the insulator's conduction edge over the channel's valence edge was 0.68 eV off (root mean square), where 0.5 was allowed and predicting no change gives 0.70. A change of insulator was 0.69 eV off for electrons, against 0.64, and 0.87 for holes, against 0.92. Without silica, both were about twice as far off as predicting no change. Against internal photoemission, the conduction edges of insulators other than silica lay 0.5 eV too low on silicon, on average, and 0.5 eV too high on germanium. Barriers for holes were 0.7 eV too high on average, and Al₂O₃'s and HfO₂'s on silicon 0.9 to 2.3 eV too high. Nine of the alloy channels weren't compared, SiGe among them. The channel's gap, which the barrier for electrons subtracts, is unchecked, as are the density, the permittivity and the bonds.", "properties": {}}, "caveats": ["By our own rule, a cell is partly crystallised if its cations' strongest Bragg peak is over half a perfect crystal's. Glassy ones have 0.15 to 0.4 of it, and some lie between.", "The hybrid's gaps of these glasses can miss those of real films by about 2 eV either way. Silica's is 9.9 eV against a measured 8.9 (Afanas'ev and Stesmans, 2000)."], "quench_ps": 13.8, "partly_crystallised": false, "density_g_cm3": 3.099, "optical_permittivity_zz": 3.073, "gap_ev": {"r2scan": 3.981, "hse06": 5.075, "dielectric_dependent_pbe0": 6.559, "dielectric_dependent_pbe0_with_vibrations": 6.048}, "cations": {"Nb": {"anions_around": 5.312, "median_bond_angstrom": 1.93}, "Si": {"anions_around": 4.062, "median_bond_angstrom": 1.619}}, "largest_force_left_ev_angstrom": 0.044, "structure_from_learned_potential": {"lattice_angstrom": [[11.9, 0.0, 0.0], [0.0, 11.9, 0.0], [0.0, 0.0, 11.9]], "sites_fractional": [["Nb", 0.3132, 0.94, 0.8501], ["Nb", 0.9694, 0.2661, 0.4233], ["O", 0.0788, 0.323, 0.5262], ["O", 0.2235, 0.8288, 0.7794], ["O", 0.0037, 0.4658, 0.7318], ["O", 0.1529, 0.1991, 0.1337], ["O", 0.9119, 0.2341, 0.2671], ["Si", 0.8429, 0.7001, 0.1986], ["O", 0.4996, 0.5888, 0.5959], ["O", 0.5457, 0.0113, 0.5767], ["Nb", 0.2318, 0.3182, 0.5645], ["O", 0.5332, 0.9539, 0.325], ["O", 0.313, 0.6786, 0.1194], ["Si", 0.5679, 0.7057, 0.5791], ["Nb", 0.2991, 0.2663, 0.114], ["Nb", 0.5159, 0.0773, 0.2239], ["O", 0.4113, 0.2402, 0.8095], ["O", 0.7007, 0.4879, 0.9771], ["O", 0.2314, 0.1906, 0.6638], ["O", 0.7023, 0.5426, 0.3512], ["O", 0.6853, 0.3394, 0.4169], ["Nb", 0.3888, 0.5046, 0.6765], ["Si", 0.2281, 0.7457, 0.0387], ["O", 0.5925, 0.1307, 0.7686], ["Si", 0.7632, 0.4236, 0.3416], ["O", 0.9073, 0.1329, 0.0967], ["O", 0.094, 0.2945, 0.8447], ["Si", 0.437, 0.9321, 0.5907], ["O", 0.8169, 0.6494, 0.0745], ["O", 0.0731, 0.1566, 0.3553], ["O", 0.5609, 0.9987, 0.0953], ["O", 0.2856, 0.3144, 0.9704], ["O", 0.3057, 0.6241, 0.7398], ["O", 0.7211, 0.9097, 0.9715], ["Si", 0.4027, 0.707, 0.2231], ["O", 0.2661, 0.3886, 0.7203], ["Si", 0.3963, 0.9303, 0.3461], ["Si", 0.0011, 0.5839, 0.6656], ["O", 0.6212, 0.7066, 0.9866], ["O", 0.9739, 0.8958, 0.9877], ["O", 0.9107, 0.8168, 0.1844], ["O", 0.783, 0.6425, 0.8543], ["Si", 0.9773, 0.3519, 0.7995], ["Si", 0.7483, 0.375, 0.9177], ["O", 0.8836, 0.3818, 0.895], ["O", 0.7527, 0.0407, 0.6324], ["O", 0.3614, 0.8067, 0.3082], ["Si", 0.202, 0.6946, 0.7949], ["O", 0.6761, 0.146, 0.2136], ["O", 0.3716, 0.9708, 0.7029], ["O", 0.2887, 0.4783, 0.5275], ["O", 0.6133, 0.7152, 0.4517], ["O", 0.7273, 0.7361, 0.2607], ["Nb", 0.7846, 0.2297, 0.15], ["O", 0.6769, 0.3453, 0.8058], ["Nb", 0.0396, 0.5853, 0.376], ["Si", 0.7268, 0.6215, 0.9762], ["O", 0.7627, 0.3777, 0.2132], ["O", 0.3368, 0.6017, 0.3075], ["O", 0.8359, 0.8325, 0.7684], ["Si", 0.0163, 0.8624, 0.1149], ["O", 0.6707, 0.7143, 0.669], ["O", 0.8631, 0.0681, 0.8345], ["Nb", 0.5409, 0.2876, 0.7389], ["O", 0.1986, 0.6688, 0.9287], ["O", 0.5104, 0.1867, 0.3595], ["O", 0.2701, 0.8677, 0.991], ["O", 0.3127, 0.386, 0.2083], ["O", 0.4788, 0.8041, 0.6055], ["Nb", 0.2464, 0.2431, 0.8157], ["Si", 0.7879, 0.707, 0.7357], ["Si", 0.6372, 0.6602, 0.3295], ["O", 0.143, 0.4674, 0.339], ["O", 0.2518, 0.0853, 0.8722], ["O", 0.4316, 0.1877, 0.1271], ["O", 0.1124, 0.769, 0.1071], ["O", 0.8897, 0.4108, 0.3967], ["O", 0.2979, 0.2849, 0.4325], ["O", 0.9157, 0.6108, 0.2709], ["O", 0.3575, 0.0312, 0.2613], ["O", 0.1113, 0.7084, 0.3648], ["O", 0.4685, 0.4256, 0.3838], ["Nb", 0.5593, 0.8559, 0.0167], ["Nb", 0.0326, 0.1286, 0.2026], ["Nb", 0.308, 0.4642, 0.3577], ["O", 0.481, 0.4479, 0.7836], ["O", 0.0095, 0.027, 0.6501], ["O", 0.9222, 0.2616, 0.7156], ["O", 0.4663, 0.8972, 0.8971], ["O", 0.7314, 0.2731, 0.0081], ["O", 0.4732, 0.8002, 0.1273], ["O", 0.8834, 0.1801, 0.5093], ["Nb", 0.5364, 0.3033, 0.4517], ["Nb", 0.8944, 0.1101, 0.6712], ["O", 0.3636, 0.9463, 0.4771], ["O", 0.0312, 0.5665, 0.5355], ["Nb", 0.8498, 0.9278, 0.8935], ["O", 0.8781, 0.6415, 0.6605], ["Si", 0.6292, 0.0923, 0.643], ["O", 0.0865, 0.6659, 0.7317], ["O", 0.0587, 0.9749, 0.1807], ["O", 0.6133, 0.2205, 0.59], ["O", 0.4557, 0.3454, 0.6014], ["O", 0.5256, 0.6478, 0.2549]]}, "structure_after_r2scan": {"lattice_angstrom": [[11.953, 0.391, -0.331], [0.391, 11.826, 0.137], [-0.331, 0.137, 11.73]], "sites_fractional": [["Nb", 0.2945, 0.9408, 0.8308], ["Nb", 0.98, 0.2547, 0.4314], ["O", 0.1009, 0.3185, 0.5131], ["O", 0.2046, 0.8318, 0.7605], ["O", 0.9824, 0.4711, 0.7278], ["O", 0.1646, 0.1787, 0.1534], ["O", 0.9393, 0.247, 0.2634], ["Si", 0.8374, 0.6989, 0.1957], ["O", 0.5067, 0.5901, 0.6033], ["O", 0.544, 0.9893, 0.5947], ["Nb", 0.2537, 0.3168, 0.5669], ["O", 0.532, 0.9574, 0.3105], ["O", 0.3231, 0.6845, 0.1053], ["Si", 0.5597, 0.7102, 0.5753], ["Nb", 0.317, 0.2363, 0.1448], ["Nb", 0.5502, 0.0848, 0.2122], ["O", 0.4202, 0.2439, 0.8314], ["O", 0.702, 0.4893, 0.9692], ["O", 0.2539, 0.1945, 0.6685], ["O", 0.7034, 0.54, 0.352], ["O", 0.6712, 0.3485, 0.4551], ["Nb", 0.3962, 0.5097, 0.678], ["Si", 0.2236, 0.7472, 0.0254], ["O", 0.5971, 0.1164, 0.7808], ["Si", 0.7493, 0.4107, 0.3676], ["O", 0.9162, 0.1203, 0.1102], ["O", 0.1003, 0.3064, 0.8441], ["Si", 0.4234, 0.936, 0.5757], ["O", 0.8081, 0.6515, 0.0704], ["O", 0.0784, 0.128, 0.3741], ["O", 0.5613, 0.0038, 0.0795], ["O", 0.2838, 0.2776, 0.9937], ["O", 0.3001, 0.6282, 0.7298], ["O", 0.7161, 0.9049, 0.9706], ["Si", 0.402, 0.7252, 0.2143], ["O", 0.2675, 0.3937, 0.7211], ["Si", 0.3949, 0.9586, 0.321], ["Si", 0.9865, 0.5884, 0.6575], ["O", 0.612, 0.7076, 0.9663], ["O", 0.9683, 0.9007, 0.9936], ["O", 0.9102, 0.8085, 0.1832], ["O", 0.7836, 0.6415, 0.8466], ["Si", 0.9746, 0.3544, 0.7978], ["Si", 0.7541, 0.3723, 0.9195], ["O", 0.8863, 0.3775, 0.8971], ["O", 0.7522, 0.0388, 0.6322], ["O", 0.3529, 0.8377, 0.2817], ["Si", 0.1925, 0.6974, 0.7811], ["O", 0.7082, 0.1168, 0.2198], ["O", 0.3482, 0.9692, 0.6811], ["O", 0.2947, 0.4833, 0.5191], ["O", 0.617, 0.7146, 0.4543], ["O", 0.7247, 0.7366, 0.26], ["Nb", 0.7986, 0.2223, 0.1629], ["O", 0.6811, 0.3339, 0.808], ["Nb", 0.0414, 0.5898, 0.3728], ["Si", 0.7233, 0.6229, 0.9647], ["O", 0.7414, 0.3497, 0.2448], ["O", 0.334, 0.6243, 0.3051], ["O", 0.829, 0.839, 0.771], ["Si", 0.0159, 0.8536, 0.121], ["O", 0.6553, 0.7372, 0.6734], ["O", 0.8413, 0.0797, 0.8415], ["Nb", 0.542, 0.2782, 0.752], ["O", 0.1952, 0.6691, 0.9169], ["O", 0.5365, 0.1852, 0.357], ["O", 0.2543, 0.8705, 0.9754], ["O", 0.3097, 0.367, 0.2223], ["O", 0.4531, 0.8008, 0.5754], ["Nb", 0.254, 0.2537, 0.8274], ["Si", 0.7805, 0.7189, 0.7318], ["Si", 0.639, 0.663, 0.3307], ["O", 0.1508, 0.4787, 0.3285], ["O", 0.2438, 0.0893, 0.8608], ["O", 0.4743, 0.2126, 0.1312], ["O", 0.1132, 0.7578, 0.1005], ["O", 0.8795, 0.3914, 0.4183], ["O", 0.3414, 0.2723, 0.4495], ["O", 0.9118, 0.6007, 0.2687], ["O", 0.3641, 0.0712, 0.2352], ["O", 0.0975, 0.7181, 0.3638], ["O", 0.4702, 0.4321, 0.3764], ["Nb", 0.5538, 0.8593, 0.0025], ["Nb", 0.0489, 0.1126, 0.2165], ["Nb", 0.3143, 0.483, 0.3517], ["O", 0.4819, 0.4494, 0.7974], ["O", 0.005, 0.0134, 0.6915], ["O", 0.9259, 0.2596, 0.7166], ["O", 0.4501, 0.9003, 0.8822], ["O", 0.7437, 0.2758, 0.019], ["O", 0.4743, 0.8101, 0.116], ["O", 0.8977, 0.1649, 0.5127], ["Nb", 0.5232, 0.297, 0.4564], ["Nb", 0.8908, 0.1084, 0.6793], ["O", 0.3648, 0.9791, 0.4527], ["O", 0.0191, 0.5634, 0.5296], ["Nb", 0.84, 0.9346, 0.8967], ["O", 0.8646, 0.6573, 0.6471], ["Si", 0.6244, 0.0763, 0.6526], ["O", 0.0764, 0.6638, 0.7213], ["O", 0.0667, 0.955, 0.1945], ["O", 0.5896, 0.204, 0.5981], ["O", 0.4552, 0.3525, 0.6158], ["O", 0.5228, 0.6589, 0.2572]]}, "run_times": ["r²SCAN and HSE06 on the channel's crystal in our DFT code (8 atoms): 296 s on 16 vCPUs (Intel Xeon).", "melt and quench of the insulator on the channel with PET-MAD, 10 runs (269 atoms): 855 to 1,498 s each on 16 vCPUs (AMD EPYC, Intel Xeon).", "r²SCAN relaxation of the stack in our DFT code, 10 runs (269 atoms): 431 to 799 s each on 16 vCPUs (AMD EPYC, Intel Xeon).", "melt, quench and vibrations of the glass with PET-MAD, on its energy's gradient, 6 runs (104 atoms): 1,958 to 2,135 s each on 4 vCPUs (Intel Xeon).", "r²SCAN relaxation of the glass in our DFT code, 6 runs (104 atoms): 126 to 1,464 s each on 16 vCPUs (AMD EPYC, Intel Xeon).", "levels of the glass in our DFT code, once with HSE06 and twice with dielectric-dependent PBE0, 6 runs (104 atoms): 241 to 674 s each on 16 vCPUs (AMD EPYC, Intel Xeon)."]}